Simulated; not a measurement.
{"reaction": "TiF3(OH) → TiF3 + OH", "what": "Loss of OH from trifluoro(hydroxo)titanium as a radical, in the gas", "ligands": {"OH": "hydroxo"}, "about": "Each species is calculated as one uncharged molecule in vacuum, in its lowest form found, whatever its form in a real solid, liquid or vapour. Molecules are chosen to fill series, and some have never been made.", "series": ["Loss of OH from MF3(OH) as a radical, in the gas", "Loss of X from TiF3X as a radical, in the gas", "Loss of OH from Ti(OH)Z3 as a radical, in the gas", "Loss of OH from Ti(OH)ₙF₄₋ₙ as a radical, in the gas"], "method": {"program": "The DFT code, in Gaussian basis sets, with all electrons and scalar relativity (X2C).", "structures": "Shapes, conformers and spins were searched with the learned potential OrbMol-v2. The lowest few of each spin were then relaxed in PBE0-D3(BJ), which also gave the harmonic vibrations. That used x2c-TZVPPall on C and H, and the energies' basis on other atoms.", "energies": "Single points on those structures, each with a search for lower electronic states, in x2c-TZVPPall (quadruple zeta from K on) with added diffuse functions, and with no counterpoise correction. Open shells are unrestricted, and so is a singlet where that lowers it. Each species has the spin that is lowest in ωB97M-V, which is the main method. ωB97M(2) is a double hybrid. Its second-order term can fail badly for a partly filled d shell, above all in the first row.", "CCSD(T)": "On restricted Hartree–Fock orbitals, in x2c-TZVPPall, plus MP2's change on going to x2c-QZVPPall with added diffuse functions. Hf to Hg instead have cc-pwCVTZ-PP and cc-pwCVQZ-PP, with core potentials. The valence is correlated, with any shells just under it, and the rest is frozen. It isn't extrapolated to a complete basis.", "thermal_terms": "An ideal gas at 1 bar, of rigid rotors with PBE0-D3(BJ)'s unscaled harmonic vibrations. The entropy of modes under about 100 cm⁻¹ is damped by Grimme's formula. Only one conformer counts, so entropies and free energies of floppy molecules are rough. All the methods share these terms, and the spin–orbit shift.", "charges_and_bond_orders": "Intrinsic charges and spin populations come from the DFT code's own form of intrinsic atomic orbitals, and bond orders are Wiberg–Mayer indices in similar orbitals.", "spin_orbit_coupling": "Only degenerate radicals' first-order lowering is counted, from their PBE0 orbitals, or for a free atom from the DFT code's built-in PBE atom."}, "check_against_measurements": "This reaction counts as unchecked, as the check had too few cases like it. On 30 measured transition metals' bond enthalpies (nearly all to F, Cl or methyl, and none of them to Zr or Hf), ωB97M-V is off by a mean of 18 kJ/mol (4.8%), and passes the marks that were set beforehand.", "check_of_the_search": "Of 139 random reactions that were searched again, with 2.5 times the effort and other random starts, 0 of 263 species and 2 of 32 saddles came out over 4 kJ/mol lower. The largest fall in a barrier was 41 kJ/mol (13%). The reaction enthalpies moved by a mean of 0.1 kJ/mol (0.04%). That leaves out 1 whose repeat hadn't ended.", "products_less_reactants": {"enthalpy_at_298_K_kJ_per_mol": {"ωB97M-V": 431.7, "PBE0-D3(BJ)": 433.9, "r²SCAN-D4": 463.9, "ωB97M(2)": 445.6, "CCSD(T)": 446.0}, "agreement": "The 5 values agree on its sign. They span 32 kJ/mol, or 7% of ωB97M-V's.", "its_parts_kJ_per_mol": {"ωB97M-V electronic energy": 441.2, "spin–orbit shift": -0.8, "PBE0-D3(BJ) zero-point energy": -12.8, "heating to 298 K": 4.1}, "PBE0-D3(BJ)_entropy_at_298_K_J_per_mol_K": 139, "ωB97M-V_Gibbs_energy_at_1_bar_kJ_per_mol": {"298 K": 390, "500 K": 362, "700 K": 334}, "D3(BJ)_dispersion's_part_of_PBE0's_value_kJ_per_mol": 3.4}, "the_broken_bond_in_PBE0-D3(BJ)": {"ligand": "OH", "distances_Å": {"Ti–O": 1.766}, "bond_order": 1.08, "relaxed_force_constant_N_per_m": 388, "ligand's_intrinsic_charge_e": -0.34, "ligand's_Bader_charge_e": -0.54, "electronic_energy_to_part_the_unrelaxed_fragments_kJ_per_mol": 474, "their_relaxation_afterwards_kJ_per_mol": {"the rest": -30, "the ligand": -1}}, "ceilings_on_the_rate": {"method": "A rough ceiling, as no path was searched: the equilibrium constant, times the rate at which the two products would rejoin if every collision of hard spheres 5 Å across did so, and at most kT/h. A barrier to rejoining, a change of spin or the need to line up makes the real rate lower, perhaps by powers of ten. It's the forward rate alone, in the high-pressure limit, so a small molecule at a reactor's pressure can be far slower, and a surface far faster. The rates aren't checked against measurements, and an error of 10 kJ/mol changes one 8-fold at 300 °C. The methods share their entropies, whose error can be tenfold too, and isn't in the spread.", "200 °C": {"log10_of_the_rate_per_s": {"ωB97M-V": -30.4, "PBE0-D3(BJ)": -30.6, "r²SCAN-D4": -33.9, "ωB97M(2)": -31.9, "CCSD(T)": -31.9}, "spread_across_methods_in_powers_of_ten": 3.6, "in_ωB97M-V": {"set_by": "the products' parting", "ΔH_kJ_per_mol": 431, "log10_of_the_prefactor_of_exp(−ΔH/RT)_per_s": 17.2}}, "300 °C": {"log10_of_the_rate_per_s": {"ωB97M-V": -22.1, "PBE0-D3(BJ)": -22.3, "r²SCAN-D4": -25.0, "ωB97M(2)": -23.4, "CCSD(T)": -23.4}, "spread_across_methods_in_powers_of_ten": 2.9, "in_ωB97M-V": {"set_by": "the products' parting", "ΔH_kJ_per_mol": 430, "log10_of_the_prefactor_of_exp(−ΔH/RT)_per_s": 17.1}}, "400 °C": {"log10_of_the_rate_per_s": {"ωB97M-V": -16.3, "PBE0-D3(BJ)": -16.5, "r²SCAN-D4": -18.8, "ωB97M(2)": -17.4, "CCSD(T)": -17.4}, "spread_across_methods_in_powers_of_ten": 2.5, "in_ωB97M-V": {"set_by": "the products' parting", "ΔH_kJ_per_mol": 429, "log10_of_the_prefactor_of_exp(−ΔH/RT)_per_s": 17.0}}}, "species": [{"species": "TiF3(OH)", "name": "trifluoro(hydroxo)titanium", "formula": "HF3OTi", "spin": "singlet", "starts_relaxed": {"by the learned potential": 24, "by DFT, until clearly higher": 3}, "in_PBE0-D3(BJ)": {"bonds_to_the_centre": [{"ligand": "F", "count": 3, "distances_Å": {"Ti–F": 1.75}, "bond_order": 0.87, "relaxed_force_constant_N_per_m": 442, "ligand's_intrinsic_charge_e": -0.47}, {"ligand": "OH", "count": 1, "distances_Å": {"Ti–O": 1.766}, "bond_order": 1.08, "relaxed_force_constant_N_per_m": 388, "ligand's_intrinsic_charge_e": -0.34}], "angles_degrees": {"F–Ti–F": [108, 110], "F–Ti–O": [109, 110]}, "centre's_charge_e": {"intrinsic": 1.74, "Bader": 2.45}, "dipole_moment_D": 2.38, "highest_filled_level_eV": -10.58, "orbital_gap_eV": 8.07, "zero_point_energy_kJ_per_mol": 51.2, "entropy_at_298_K_J_per_mol_K": 345, "strongest_harmonic_infrared_bands_[cm⁻¹,km/mol]": [[360, 137], [782, 239], [793, 261], [830, 254], [3944, 264]], "atoms_Å": "Ti 0.000 0.000 0.000; F -0.540 -1.532 -0.651; F -1.399 0.838 0.635; F 1.175 -0.262 1.269; O 0.748 0.964 -1.277; H 0.523 1.330 -2.132"}}, {"species": "TiF3", "name": "titanium trifluoride", "formula": "F3Ti", "spin": "doublet", "⟨S²⟩_in_ωB97M-V": 0.751, "starts_relaxed": {"by the learned potential": 16, "by DFT, until clearly higher": 5}, "in_PBE0-D3(BJ)": {"bonds_to_the_centre": [{"ligand": "F", "count": 3, "distances_Å": {"Ti–F": 1.77}, "bond_order": 0.83, "relaxed_force_constant_N_per_m": 420, "ligand's_intrinsic_charge_e": -0.52}], "angles_degrees": {"F–Ti–F": [120]}, "centre's_charge_e": {"intrinsic": 1.55, "Bader": 2.05}, "centre's_intrinsic_spin_population": 1.03, "dipole_moment_D": 0.0, "highest_filled_level_eV": -7.24, "orbital_gap_eV": 4.79, "zero_point_energy_kJ_per_mol": 15.9, "entropy_at_298_K_J_per_mol_K": 301, "strongest_harmonic_infrared_bands_[cm⁻¹,km/mol]": [[106, 44], [178, 24], [767, 549]], "atoms_Å": "Ti 0.000 0.000 0.000; F -0.369 0.839 -1.515; F -1.236 -0.137 1.259; F 1.605 -0.702 0.255"}}, {"species": "OH", "name": "hydroxyl radical", "formula": "HO", "smiles": "[OH]", "spin": "doublet", "⟨S²⟩_in_ωB97M-V": 0.753}], "run_times": ["search over shapes, conformers and spins, with the learned potential OrbMol-v2, 3 runs (2 to 6 atoms): 14 to 28 s each on 4 vCPUs (AMD EPYC, Intel Xeon).", "PBE0-D3(BJ) relaxations and vibrations, in the DFT code, 3 runs (2 to 6 atoms): 5 to 388 s each on 4 vCPUs (AMD EPYC).", "single points in four functionals, with PBE0's charges and bond orders, in the DFT code, 3 runs (2 to 6 atoms): 8 to 85 s each on 4 vCPUs (AMD EPYC).", "CCSD(T) in a triple-zeta basis, and MP2 in a quadruple-zeta one, in the DFT code, 2 runs (4 to 6 atoms): 31 to 79 s each on 8 vCPUs (AMD EPYC).", "CCSD(T) in a triple-zeta basis, and MP2 in a quadruple-zeta one, in the DFT code (2 atoms): 3 s on 4 vCPUs (AMD EPYC).", "PBE0-D3(BJ) single points of the two unrelaxed fragments, in the DFT code (4 atoms): 14 s on 4 vCPUs (AMD EPYC)."]}